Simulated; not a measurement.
{"formula": "Mg2Ir12Si7", "space_group": "P-6", "property": "Bader charges", "method": {"name": "r²SCAN, with Bader's analysis of the density", "program": "our DFT code", "known_error": "In our tests on over 100 crystals, our DFT code's and VASP's mean charges of an element differed by 0.01 e in the median, and by about 0.3 e at most, in perchlorates, where our DFT code's match a calculation with all the electrons."}, "notes": ["Sites are numbered by element in the order of the structure's list, and are given only where an element's atoms differ by 0.05 e or more.", "A Bader charge is not an oxidation state: in a salt it's usually smaller, and in an alloy it also counts how the atoms share the space.", "Our own script averages the atoms' charges, and gives any maximum of the density on a bond between two like atoms of a non-metal or metalloid to those atoms.", "Electrons between the atoms, as in an electride, count as an atom's unless the density has a maximum there.", "The values leave out spin–orbit coupling."], "structure": {"cell": {"a": 9.589, "c": 3.842}, "sites": [["Mg", "1a", 0, 0, 0], ["Mg", "1d", "1/3", "2/3", 0.5], ["Ir", "3j", 0.1059, 0.3996, 0], ["Ir", "3j", 0.3927, 0.217, 0], ["Ir", "3k", 0.0537, 0.7778, 0.5], ["Ir", "3k", 0.5364, 0.107, 0.5], ["Si", "1e", "2/3", "1/3", 0], ["Si", "3j", 0.0806, 0.6273, 0], ["Si", "3k", 0.2592, 0.0448, 0.5]], "relaxed_in": "r²SCAN", "starting_structure": "a calculated one from the Alexandria database"}, "values": {"mean_charges_e": {"Mg": 1.69, "Ir": -1.19, "Si": 1.56}, "charges_of_unlike_sites_e": {"Ir1": -1.47, "Ir2": -1.38, "Ir3": -1.42, "Ir4": -0.5, "Si1": 1.74, "Si2": 1.53, "Si3": 1.52}, "mean_basin_volumes_Å3": {"Mg": 6.0, "Ir": 19.7, "Si": 8.3}}, "ground_state": {"method": "r²SCAN", "program": "our DFT code", "energy_above_hull_meV_per_atom": 24, "magnetic_order": "none"}, "run_times": {"this_property": ["Our DFT code, r²SCAN single point with Bader charges (21 atoms, 351 k-points): 42 s on 16 vCPUs (AMD EPYC)."]}}